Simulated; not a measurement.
{"formula": "La2Al7", "space_group": "P-3m1", "property": "optical response and colour of a metal", "method": {"name": "r²SCAN", "program": "dft", "known_error": "In our tests on 21 metals, its reflectance near 633 nm missed the measured one by 4 percentage points in the median, but by 19 to 28 in copper, TiN and AuAl₂, and in an earlier test by 38 in VN."}, "notes": ["The spectrum is that of independent particles, without local fields or spin–orbit coupling. The free electrons' damping isn't calculated, but taken as 0.1 eV. The transitions between bands are smeared by 0.1 eV, and their lifetimes, which would smooth peaks and dips, are left out.", "A reflectance is a flat surface's at normal incidence, and the colour is that of its mirror reflection in daylight. They and ε are means over polarisations. The film is free-standing and has that mean ε, and the sunlight is AM1.5G. The sphere is far smaller than the wavelength, and a value for a range is a mean over photon energy.", "r²SCAN misplaces the f levels of La, so the transitions from or to them are unreliable.", "The lowest plasmon is taken as the first energy at which ε₁ rises through zero with an ε₂ under 2, or under 5 if that zero is sharp. The strongest peak of energy loss can lie far higher. Over 8 eV ε₁ often grazes zero, so the plasmon can be many eV wide, and another zero could have counted. Its energy hasn't been tested against measurement."], "values": {"unscreened_plasma_energy_of_free_electrons_eV": 3.93, "least_unscreened_plasma_energy_over_polarisations_eV": 3.02, "polarisation_of_plasmon_and_onset": "across c", "lowest_plasmon_eV": 13.57, "interband_onset_eV": null, "reflectance_percent": {"450 nm": 63, "550 nm": 66, "633 nm": 64, "650 nm": 64}, "permittivity_at_633_nm": {"ε1": -5.1, "ε2": 34}, "interband_ε2": {"0.5 eV": 81, "0.75 eV": 70, "1 eV": 42, "1.25 eV": 39, "1.5 eV": 36, "2 eV": 33, "3 eV": 18, "5 eV": 5.6}, "plasmonic_quality_−ε1/ε2_at_633_nm": 0.15, "colour_CIELAB": {"L*": 85, "a*": -1, "b*": 2, "C*": 2}, "sunlight_absorbed_by_an_opaque_piece_percent": 34, "daylight_through_a_10_nm_film_percent": 14, "width_of_hyperbolic_range_eV": 0.0, "absorption_of_a_small_sphere_in_water_um2_per_um3": {"400 to 700 nm": 11, "700 to 1350 nm": 3.6}, "mean_interband_ε2_from_800_to_2500_nm": 52}, "structure": {"cell": {"a": 6.05, "c": 6.017}, "sites": [["La", "2d", "1/3", "2/3", 0.1407], ["Al", "1a", 0, 0, 0], ["Al", "6i", 0.1769, 0.8231, 0.6628]], "relaxed_in": "r²SCAN", "starting_structure": "a calculated one from the Open Quantum Materials Database"}, "ground_state": {"method": "r²SCAN", "program": "dft", "energy_above_hull_meV_per_atom": 33, "magnetic_order": "none"}, "notes_on_the_results": {"notes": ["The free electrons' plasma energy is 3.93 eV (4.3 across c and 3.0 along c). The plasmon is given for light polarised across c, where the crystal conducts best. With the transitions between bands, the lowest plasmon lies at 13.57 eV, where that polarisation's ε₁ rises through zero and ε₂, with the free electrons' part, is 0.14.", "For light polarised across c, the ε₂ of the transitions between bands is already over 1 at 0.3 eV, the lowest energy that is looked at, so no onset is given. A clear window, in which it stays under 1 just above the plasmon, is looked for only where the plasmon lies under 5 eV.", "At 633 nm, depending on the polarisation, it reflects 66% across c and 62% along c, a contrast of 3 points by the unrounded values.", "The absorption of a small sphere of it in water has no strong, clear peak between 0.5 and 5 eV, but rises to 76 μm² per μm³ by 5 eV. The sphere's plasmon needs ε₁ near −3.5 and a small ε₂.", "From 0.98 eV to 1.86 eV, ε₁ is negative for one polarisation and positive for another, and that is the widest of several such stretches. But to count as hyperbolic it has to be larger in size than ε₂ in both, and no such range is 0.05 eV wide. Within that stretch it comes nearest at 1.09 eV, where ε is −12 + 45i across c and 8.4 + 29i along c."]}, "run_times": {"this_property": ["r²SCAN single point with independent-particle optics (9 atoms, 7×7×7 k-mesh, 101 bands, k·p interpolation between the k-points): 62 s on 4 vCPUs (AMD EPYC)."]}}